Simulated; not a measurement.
{"formula": "Rh3Bi2As2", "space_group": "P2_1/c", "property": "orbital make-up of the electronic states", "method": {"name": "r²SCAN, with Löwdin's projections of the states", "program": "our DFT code", "known_error": "In our tests on 61 crystals, our DFT code and VASP agreed within 0.05 eV on a centre and 1 point on a share nine times in ten, but another choice of orbitals often changes a share by 10 to 60% of itself, and typically moves a centre by 0.1 eV, or by 0.3 for an early metal's d and 0.7 for a metal's p."}, "notes": ["Our DFT code projects the states on free atoms' orbitals, made orthogonal by Löwdin's method, and our own script averages over energy, so counts and shares are approximate.", "A shell's centre is the mean energy of the middle 80% of its filled states, over all its element's atoms, and its marks are the means around their 10% and 90% points. Its count includes its share of the bonds, so a formally empty shell has one too.", "Energies are from the Fermi level, and states are counted down to −12 eV, or −17 for Bi 6s, Bi 6p, As 4s and As 4p. A shell may have gaps between its marks, so its centre is a mean and needn't be a level. Weight in a distant band can pull a mark far out, and the centre too.", "Densities of states are of both spins, and are converged to about 5%, except beside narrow peaks and in dips. Those at the Fermi level are averaged over about 0.1 eV, so beside a steep edge they take in its tail.", "The rest of the states lies in shells that aren't named, such as most elements' outer s, or in no orbital, as between the atoms. Most metals' empty p shells aren't projected on, so their neighbours' counts and shares take in part of that weight.", "These states are calculated without spin–orbit coupling, which would split Bi 6p."], "values": {"filled_shells": {"Rh 4d": {"electrons_per_atom": 8.3, "centre_eV": -2.99, "lower_mark_eV": -5.2, "upper_mark_eV": -1.3}, "Bi 6s": {"electrons_per_atom": 1.8, "centre_eV": -11.28, "lower_mark_eV": -12.6, "upper_mark_eV": -6.4}, "Bi 6p": {"electrons_per_atom": 3.0, "centre_eV": -3.44, "lower_mark_eV": -6.3, "upper_mark_eV": -0.9}, "As 4s": {"electrons_per_atom": 1.7, "centre_eV": -11.72, "lower_mark_eV": -12.7, "upper_mark_eV": -6.9}, "As 4p": {"electrons_per_atom": 3.3, "centre_eV": -4.08, "lower_mark_eV": -5.8, "upper_mark_eV": -1.1}}, "states_at_the_fermi_level_per_eV_per_atom": 0.61, "mean_states_per_eV_per_atom_in_ranges_from_the_fermi_level": {"−1.5 to 0 eV": 0.52, "−0.3 to 0 eV": 0.43, "0 to 0.3 eV": 0.57, "0 to 1.5 eV": 0.52}, "shares_at_the_fermi_level_percent": {"Rh 4d": 48, "Bi 6p": 21, "As 4p": 21, "Bi 6s": 4, "As 4s": 3, "the rest": 4}, "states_at_the_fermi_level_per_eV_per_atom_of_its_element": {"Rh 4d": 0.69, "Bi 6s": 0.077, "Bi 6p": 0.45, "As 4s": 0.06, "As 4p": 0.44}}, "structure": {"cell": {"a": 6.637, "b": 6.827, "c": 6.773, "beta": 112.71}, "sites": [["Rh", "2a", 0, 0, 0], ["Rh", "4e", 0.3137, 0.0323, 0.7999], ["Bi", "4e", 0.1433, 0.6524, 0.9009], ["As", "4e", 0.3603, 0.1566, 0.1518]], "relaxed_in": "r²SCAN", "starting_structure": "a calculated one from the Alexandria database"}, "ground_state": {"method": "r²SCAN", "program": "our DFT code", "energy_above_hull_meV_per_atom": 81, "magnetic_order": "none"}, "notes_on_the_results": {"notes": ["Within 1.5 eV of the Fermi level the density of states, per eV and atom and averaged over about 0.1 eV, is highest (0.88) at the lower end of that range. Within 1.5 eV of the Fermi level it is lowest (0.35) at −0.25 eV."]}, "run_times": {"this_property": ["Our DFT code, r²SCAN single point with density of states (14 atoms, 180 k-points, 1,210-point k-mesh for the density of states): 2.1 min on 16 vCPUs (Intel Xeon)."]}}